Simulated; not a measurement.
{"formula": "Na2AgPSe4", "space_group": "I-4", "property": "effective masses", "method": {"name": "r²SCAN+rVV10 without spin–orbit coupling or phonons, as the bare bands' conductivity masses, averaged over each edge's carriers at 300 K", "program": "The DFT code and BoltzTraP2 26.3.1", "known_error": "In our tests against HSE06 with spin–orbit coupling, r²SCAN's mean masses were 8% off for the electrons of 12 semiconductors and 13% off for the holes of nine, which were mostly too light."}, "notes": ["A carrier's mass is the harmonic mean over directions.", "The distance to the next band is the least at one k-point, among the states within 0.1 eV of the edge.", "Coordinates of k are in the reciprocal axes of the conventional cell.", "The remaining notes are on the crystal's structure and ground state.", "r²SCAN+rVV10 puts Cu's and Ag's filled d levels too high, so such a compound's gap is typically 0.6 to 1.1 eV too narrow, and can close."], "values": {"electron_mass_mₑ": 1.0, "electron_masses_by_direction_mₑ": {"in the ab plane": 1.2, "along c": 0.81}, "electron_density_of_states_mass_mₑ": 1.1, "effective_density_of_conduction_states_at_300_K_per_cm3": 3e+19, "conduction_bottom_at": "zone-boundary point k = (0, 0, 1)", "distance_to_the_next_conduction_band_eV": 1.61, "hole_mass_mₑ": 1.1, "hole_masses_by_direction_mₑ": {"in the ab plane": 0.88, "along c": 2.3}, "hole_density_of_states_mass_mₑ": 1.2, "effective_density_of_valence_states_at_300_K_per_cm3": 3.4e+19, "valence_top_at": "zone-boundary point k = (0, 0, 1)", "distance_to_the_next_valence_band_eV": 0.54}, "structure": {"cell": {"a": 7.344, "c": 7.401}, "sites": [["Na", "2a", 0, 0, 0], ["Na", "2c", 0, 0.5, 0.25], ["Ag", "2b", 0, 0, 0.5], ["P", "2d", 0, 0.5, 0.75], ["Se", "8g", 0.1652, 0.3117, 0.5822]], "relaxed_in": "r²SCAN+rVV10", "starting_structure": "a calculated one from the Alexandria database"}, "ground_state": {"method": "r²SCAN+rVV10", "program": "dft", "energy_above_hull_meV_per_atom": 35, "magnetic_order": "none"}, "run_times": {"this_property": ["r²SCAN+rVV10 single point with band energies (8 atoms, 45 k-points, bands at 42 k-points): 14 s on 4 vCPUs (Intel Xeon).", "r²SCAN+rVV10 single point with band energies, 4 runs (8 atoms, 45 k-points): from 9 s (bands at 320 k-points) to 34 s (bands at 121 k-points) on 16 vCPUs, summing to 77 s.", "BoltzTraP2, band interpolation and Boltzmann transport (8 atoms, 2 bands, 267 irreducible k-points): 3 s on 4 vCPUs (Intel Xeon).", "Together these used 22 vCPU-minutes."]}}